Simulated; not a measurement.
{"formula": "Bi2P4O13", "space_group": "C2/c", "property": "Seebeck coefficient against doping and temperature", "of": {"carriers": "holes"}, "method": {"name": "Boltzmann equation at a constant relaxation time, on HSE06's bands with spin–orbit coupling, as our own script fitted them to its levels and r²SCAN's", "program": "The DFT code and BoltzTraP2 26.3.1", "known_error": "In our only tests with gaps over 1 eV in r²SCAN, on three oxides and TiCoSb, whose gaps reach 2.2 eV, it fell short of all 14 measured coefficients, typically by a third."}, "notes": ["BoltzTraP2 interpolated the bands from 128 k-points that symmetry leaves distinct, and misses further points near the edges by about 2 meV.", "Each mass is that of one parabolic band with as many holes and the same conductivity or Seebeck coefficient.", "The values without an axis are for grains of all orientations side by side. In so low a symmetry the axes are the conductivity's principal ones, which are found anew at each doping and temperature.", "While one sign of carrier conducts, the coefficient depends on how the relaxation time changes with energy, and not on its length. The second set of values has scattering in proportion to the density of states, which in doped crystals missed measurements by more, nearly always falling short, and sometimes had the wrong sign.", "The highest power factor is sought among the dopings of 10¹⁷ to 10²¹ per cm³ that give the coefficient the carriers' own sign, and leave the Fermi level within 0.5 eV of the gap.", "Doping only moves the Fermi level in the static crystal's bands, which is crude at 10²¹ per cm³. Phonon drag and polarons are left out, and whether the crystal can be so doped or so heated isn't calculated.", "The remaining notes are on the crystal's structure and ground state.", "With spin–orbit coupling a gap in r²SCAN is usually too narrow, so it needn't be nearer the real one than the gap without."], "values": {"net_doping_per_cm3": [1e+18, 1e+19, 1e+20, 1e+21], "seebeck_coefficient_microvolt_per_K": {"300 K": [716, 518, 319, 120], "600 K": [760, 562, 363, 162], "900 K": [786, 587, 388, 188]}, "seebeck_coefficient_with_scattering_by_density_of_states_microvolt_per_K": {"300 K": [689, 491, 295, 111], "600 K": [751, 553, 354, 157], "900 K": [779, 580, 382, 182]}, "seebeck_coefficient_by_axis_microvolt_per_K": {"best conducting": {"300 K": [717, 519, 320, 122], "600 K": [758, 560, 361, 158], "900 K": [780, 582, 383, 181]}, "second": {"300 K": [707, 509, 310, 108], "600 K": [745, 547, 348, 145], "900 K": [770, 572, 374, 174]}, "third": {"300 K": [734, 535, 337, 138], "600 K": [796, 598, 400, 202], "900 K": [826, 628, 429, 228]}}, "conductivity_over_relaxation_time_1e18_per_ohm_m_s": {"300 K": [0.0094, 0.094, 0.93, 8.4], "600 K": [0.0072, 0.072, 0.72, 6.5], "900 K": [0.0057, 0.057, 0.57, 5.2]}, "conductivity_over_relaxation_time_by_axis_1e18_per_ohm_m_s": {"best conducting": {"300 K": [0.015, 0.15, 1.5, 14], "600 K": [0.012, 0.12, 1.2, 11], "900 K": [0.0092, 0.092, 0.92, 8.3]}, "second": {"300 K": [0.0094, 0.094, 0.93, 8.0], "600 K": [0.0066, 0.066, 0.65, 5.6], "900 K": [0.0048, 0.048, 0.48, 4.2]}, "third": {"300 K": [0.0034, 0.034, 0.34, 3.4], "600 K": [0.0032, 0.032, 0.32, 3.2], "900 K": [0.0031, 0.031, 0.31, 3.0]}}, "fermi_level_below_the_valence_band_top_eV": {"300 K": [-0.16, -0.1, -0.04, 0.04], "600 K": [-0.36, -0.24, -0.12, 0.01], "900 K": [-0.59, -0.41, -0.23, -0.03]}, "conductivity_mass_in_electron_masses": {"300 K": [3.0, 3.0, 3.0, 3.3], "600 K": [3.9, 3.9, 3.9, 4.3], "900 K": [4.9, 4.9, 5.0, 5.4]}, "seebeck_mass_in_electron_masses": {"300 K": [5.6, 5.6, 5.5, 4.5], "600 K": [3.9, 3.9, 3.9, 3.4], "900 K": [3.2, 3.2, 3.2, 2.9]}, "highest_power_factor_over_relaxation_time_1e10_W_per_m_K2_s": {"300 K": 14, "600 K": 18, "900 K": 18}, "doping_at_that_power_factor_per_cm3": {"300 K": 5e+20, "600 K": 7e+20, "900 K": 9e+20}, "seebeck_coefficient_at_that_power_factor_microvolt_per_K": {"300 K": 183, "600 K": 192, "900 K": 195}, "gap_of_these_bands_eV": 5.32}, "structure": {"cell": {"a": 12.035, "b": 6.906, "c": 13.291, "beta": 106.4}, "sites": [["Bi", "8f", 0.1963, -0.0003, 0.0597], ["P", "8f", 0.0105, 0.3569, 0.3632], ["P", "8f", 0.2303, 0.4942, 0.1592], ["O", "4e", 0, 0.267, 0.25], ["O", "8f", 0.0018, 0.1941, 0.4343], ["O", "8f", 0.0966, 0.4994, 0.1569], ["O", "8f", 0.112, 0.4926, 0.3935], ["O", "8f", 0.1999, 0.0061, 0.7272], ["O", "8f", 0.2476, 0.1802, 0.9025], ["O", "8f", 0.249, 0.3276, 0.5988]], "relaxed_in": "r²SCAN", "starting_structure": "a measured one from the Crystallography Open Database"}, "ground_state": {"method": "r²SCAN", "program": "dft", "energy_above_hull_meV_per_atom": 0, "magnetic_order": "none"}, "notes_on_the_results": {"notes": ["The bands are r²SCAN's, corrected by a fit to HSE06's own levels at 46 k-points. Near the edges the fit misses a point that is left out of it by about 12 meV, on average.", "The bands have a gap of 5.32 eV, against a gap of 4.37 eV in r²SCAN with spin–orbit coupling.", "Within 0.3 eV of their top, the valence bands have maxima at a point near k = (0.01, 0.46, 0) (2 valleys), at a point near k = (0, 0.39, 0.11) (2 valleys, 0.02 eV lower), at a point near k = (0.96, 0.18, 0.06) (2 valleys, 0.17 eV lower), at a point near k = (0.08, 0.28, 0) (2 valleys, 0.21 eV lower) and further off at other points. Here k is in the reciprocal axes of the conventional cell. Near the valence band's top the fit misses one of HSE06's own levels by 70 meV, so a valley there may be only the fit's, and the holes' masses and coefficients may be well off. Valleys with a barrier of under 15 meV between them count as one.", "The remaining notes are on the crystal's structure and ground state.", "Without spin–orbit coupling, a wide gap in r²SCAN of an oxide of Bi is typically within about 10% of the measured edge of absorption."]}, "run_times": {"this_property": ["r²SCAN+SOC single point with band energies, 6 runs (38 atoms, 24 k-points): from 14 s (bands at 4 k-points) to 73 s (bands at 60 k-points) on 16 vCPUs (AMD EPYC), summing to 3.9 min.", "Gaussian-process model of a hybrid's correction to the bands, 4 runs: 2 to 3 s each on 4 vCPUs (AMD EPYC), summing to 9 s.", "HSE06+SOC single point with band energies, 7 runs (38 atoms, 9 k-points, bands at 6 k-points, light settings): 2.5 to 4.7 min each on 32 vCPUs (Intel Xeon), summing to 25 min.", "BoltzTraP2, band interpolation and Boltzmann transport (38 atoms, 22 bands, 128 irreducible k-points): 7 s on 4 vCPUs (AMD EPYC).", "BoltzTraP2, band interpolation and search for valleys (38 atoms, 22 bands, 128 irreducible k-points): 3 s on 4 vCPUs (AMD EPYC).", "Together these used 14 vCPU-hours."]}}